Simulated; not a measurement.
{"formula": "BaSF6", "space_group": "C2", "property": "phonon spectrum", "method": {"name": "harmonic phonons by finite displacements in r²SCAN", "program": "Our DFT code for the forces and phonopy 4.13 for the interpolation, with our own scripts for the force constants and sums", "known_error": "In our tests of r²SCAN, 11 of 136 crystals with a measured structure had an imaginary mode, and in 7 crystals whose lowest mode was at 20i to 73i cm⁻¹, VASP's lay within 9 cm⁻¹ of it."}, "notes": ["The force constants are from frozen waves at 10 distinct wavevectors, on a superlattice that is at least 10 Å across.", "The LO–TO splitting is from Born charges and ε∞ found by perturbation theory in our DFT code with r²SCAN.", "The optical frequencies at Γ are without the shift of the longitudinal modes.", "The zone's boundary is listed only where a wave doubles the cell.", "The dispersion's lines are in the reciprocal axes of the conventional cell, and run from Γ up to the wave that doubles the primitive cell. A point with * is interpolated, which is least sure for the lowest branches, and can make a real mode imaginary. At ζ = 0 the longitudinal modes have their shift for that direction.", "A negative frequency is an imaginary one.", "Wavevectors q are in the reciprocal axes of the conventional cell. After ≡ comes the shortest equivalent one.", "The remaining notes are on the crystal's structure and ground state.", "The gap of a halide in r²SCAN is typically 25 to 35% too narrow, by our tests."], "caution": "Some of these results are doubtful; see the notes after them.", "structure": {"cell": {"a": 6.283, "b": 7.353, "c": 5.308, "beta": 100.02}, "sites": [["Ba", "2a", 0, 0, 0], ["S", "2b", 0, 0.5464, 0.5], ["F", "4c", 0.0593, 0.395, 0.7152], ["F", "4c", 0.1763, 0.7127, 0.8575], ["F", "4c", 0.2327, 0.0294, 0.5523]], "relaxed_in": "r²SCAN", "starting_structure": "a calculated one from the Alexandria database"}, "values": {"has_imaginary_modes": true, "most_imaginary_frequency_cm-1": -60, "most_imaginary_at": "q = (1, 0, 1/2) ≡ (0, 1, 1/2)", "highest_frequency_cm-1": 804, "optical_frequencies_at_gamma_cm-1": [26, 50, 80, 92, 106, 109, 151, 187, 200, 217, 273, 281, 310, 362, 394, 404, 457, 490, 514, 701, 756], "highest_longitudinal_frequency_at_gamma_cm-1": 804, "frequencies_at_zone_boundary_cm-1": {"q = (1, 0, 1/2) ≡ (0, 1, 1/2)": [-60, 57, 62, 67, 82, 102, 117, 121, 132, 138, 154, 193, 233, 263, 316, 317, 382, 394, 417, 470, 493, 538, 710, 767], "q = (1, 0, 0)": [-59, 51, 56, 89, 91, 102, 107, 116, 128, 130, 185, 198, 209, 273, 297, 359, 365, 399, 414, 477, 496, 540, 700, 786], "q = (1/2, 1/2, 1/2)": [-20, 23, 48, 55, 83, 90, 105, 113, 137, 143, 158, 211, 241, 266, 310, 317, 369, 396, 438, 452, 491, 565, 723, 767], "q = (0, 0, 1/2)": [16, 45, 50, 63, 64, 82, 92, 114, 135, 154, 175, 243, 248, 274, 282, 308, 370, 393, 412, 454, 490, 514, 756, 775], "q = (1/2, 1/2, 0)": [37, 45, 54, 67, 78, 92, 100, 116, 138, 151, 188, 207, 216, 273, 293, 321, 369, 394, 442, 455, 491, 598, 705, 790]}, "dispersion_cm-1": {"(ζ, 0, 0)": {"ζ = 0": [0, 0, 0, 27, 54, 92, 97, 106, 131, 183, 187, 200, 225, 274, 281, 310, 366, 394, 449, 457, 490, 644, 729, 756], "ζ = 1/4*": [15, 26, 38, 53, 68, 94, 102, 107, 128, 166, 188, 200, 222, 276, 284, 312, 367, 394, 449, 456, 491, 643, 725, 760], "ζ = 1/2": [32, 43, 54, 80, 91, 98, 105, 111, 125, 149, 188, 198, 217, 276, 290, 323, 369, 394, 440, 458, 493, 627, 715, 770], "ζ = 3/4*": [-27, 54, 55, 83, 96, 98, 115, 117, 126, 135, 186, 199, 212, 274, 295, 343, 368, 396, 423, 467, 495, 578, 704, 781], "ζ = 1": [-59, 51, 56, 89, 91, 102, 107, 116, 128, 130, 185, 198, 209, 273, 297, 359, 365, 399, 414, 477, 496, 540, 700, 786]}, "(0, ζ, 0)": {"ζ = 0": [0, 0, 0, 26, 50, 80, 99, 109, 121, 151, 193, 201, 217, 273, 292, 362, 362, 399, 404, 463, 496, 514, 701, 804], "ζ = 1/4*": [-20, 22, 37, 41, 53, 82, 98, 109, 122, 149, 193, 199, 216, 274, 292, 362, 363, 398, 406, 465, 496, 518, 701, 801], "ζ = 1/2": [-41, 37, 51, 69, 73, 89, 98, 111, 122, 143, 190, 198, 214, 274, 294, 361, 364, 399, 410, 469, 496, 527, 700, 796], "ζ = 3/4*": [-54, 47, 55, 86, 86, 100, 103, 113, 125, 134, 186, 199, 211, 273, 296, 360, 365, 399, 413, 475, 496, 536, 700, 789], "ζ = 1": [-59, 51, 56, 89, 91, 102, 107, 116, 128, 130, 185, 198, 209, 273, 297, 359, 365, 399, 414, 477, 496, 540, 700, 786]}, "(0, 0, ζ)": {"ζ = 0": [0, 0, 0, 32, 60, 89, 92, 106, 135, 187, 200, 210, 240, 281, 282, 310, 372, 394, 413, 457, 490, 514, 756, 771], "ζ = 1/24*": [-6, 5, 11, 32, 60, 89, 92, 106, 135, 186, 198, 212, 240, 280, 282, 309, 372, 394, 413, 456, 490, 514, 756, 771], "ζ = 1/8*": [9, 16, 22, 35, 60, 87, 94, 107, 134, 182, 192, 219, 242, 279, 283, 309, 372, 394, 412, 456, 490, 514, 756, 771], "ζ = 1/4*": [21, 29, 35, 49, 60, 83, 97, 110, 132, 172, 183, 230, 246, 276, 283, 309, 371, 394, 412, 455, 490, 514, 756, 773], "ζ = 3/8*": [19, 39, 50, 53, 69, 76, 97, 113, 133, 160, 177, 238, 248, 274, 283, 308, 370, 393, 412, 454, 490, 514, 756, 774], "ζ = 1/2": [16, 45, 50, 63, 64, 82, 92, 114, 135, 154, 175, 243, 248, 274, 282, 308, 370, 393, 412, 454, 490, 514, 756, 775]}}, "density_of_states": {"bin_width_cm-1": 50, "percent_of_modes": [8, 15, 15, 7, 7, 7, 6, 9, 4, 8, 2, 2, 0, 0, 4, 4, 0], "percent_imaginary": 2.2}, "mean_frequency_cm-1": null, "zero_point_energy_meV_per_atom": null, "vibrational_entropy_J_per_K_mol_atoms": null, "isochoric_heat_capacity_J_per_K_mol_atoms": null}, "ground_state": {"method": "r²SCAN", "program": "our DFT code", "energy_above_hull_meV_per_atom": 119, "magnetic_order": "none"}, "notes_on_the_results": {"notes": ["There are imaginary modes at 5 of the 10 wavevectors that were calculated. The lowest calculated mode is 60i cm⁻¹ at q = (1, 0, 1/2) ≡ (0, 1, 1/2). It has 90% of its kinetic energy on F. F moves furthest. So the crystal would distort at 0 K, unless zero-point motion prevents it. Heat can make such a structure stable, which harmonic phonons can't show.", "The sums over the modes don't count as values, since they need every mode to be real. With every imaginary mode, which is 2.2% of all, taken as a real one of the same size, the sums over the zone give a mean frequency of 273 cm⁻¹, a zero-point energy of 50.8 meV per atom, and at 298 K an entropy of 29.7 and a heat capacity of 20.8 J/(K·mol of atoms). The lowest gap in the spectrum runs from 251 to 263 cm⁻¹.", "The remaining notes are on the crystal's structure and ground state.", "The crystal's relaxation moved far from the starting structure."]}, "run_times": {"this_property": ["Our DFT code, r²SCAN single point, 114 runs: from 8 s (8 atoms, 96 k-points) to 28 s (16 atoms, 48 k-points) on 4 vCPUs (AMD EPYC), summing to 33 min.", "Our DFT code, r²SCAN single point, 50 runs (32 atoms, 24 k-points): 8 to 16 s each on 16 vCPUs (AMD EPYC), summing to 8.9 min.", "Our DFT code, r²SCAN DFPT permittivity and Born charges with their ground state (8 atoms, 81 k-points, further k-points of its own for the field's response): 11 s on 16 vCPUs (AMD EPYC).", "phonopy, phonon spectrum and thermal properties from given force constants (8 atoms): 3 s on 4 vCPUs (AMD EPYC).", "phonopy, phonon density of states from given force constants (8 atoms): 2 s on 4 vCPUs (AMD EPYC).", "phonopy, phonon dispersion from given force constants (8 atoms): 2 s on 4 vCPUs (AMD EPYC).", "Together these used 4.6 vCPU-hours."]}}